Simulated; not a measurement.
{"formula": "BaHg2Br6", "space_group": "C2/c", "property": "Bader charges", "method": {"name": "r²SCAN+rVV10, with Bader's analysis of the density", "program": "our DFT code", "known_error": "In our tests on over 100 crystals, our DFT code's and VASP's mean charges of an element differed by 0.01 e in the median, and by about 0.3 e at most, in perchlorates, where our DFT code's match a calculation with all the electrons."}, "notes": ["Sites are numbered by element in the order of the structure's list, and are given only where an element's atoms differ by 0.05 e or more.", "A Bader charge is not an oxidation state: in a salt it's usually smaller, and in an alloy it also counts how the atoms share the space.", "Our own script averages the atoms' charges, and gives any maximum of the density on a bond between two like atoms of a non-metal or metalloid to those atoms.", "The values leave out spin–orbit coupling.", "The remaining notes are on the crystal's structure and ground state.", "The gap of a halide in r²SCAN+rVV10 is typically 25 to 35% too narrow, by our tests."], "values": {"mean_charges_e": {"Ba": 1.58, "Hg": 0.72, "Br": -0.5}, "charges_of_unlike_sites_e": {"Br1": -0.44, "Br2": -0.5, "Br3": -0.57}, "mean_basin_volumes_Å3": {"Ba": 27.7, "Hg": 25.1, "Br": 36.9}}, "structure": {"cell": {"a": 14.899, "b": 11.438, "c": 7.545, "beta": 107.75}, "sites": [["Ba", "4e", 0, 0.1973, 0.25], ["Hg", "8f", 0.226, 0.3988, 0.1988], ["Br", "8f", 0.1078, 0.2833, 0.9543], ["Br", "8f", 0.1083, 0.0364, 0.6282], ["Br", "8f", 0.16, 0.3756, 0.5076]], "relaxed_in": "r²SCAN+rVV10", "starting_structure": "a calculated one from the Alexandria database"}, "ground_state": {"method": "r²SCAN+rVV10", "program": "our DFT code", "energy_above_hull_meV_per_atom": 60, "magnetic_order": "none"}, "notes_on_the_results": {"notes": ["The basins leave out 2% of the cell, where the density is under 0.001 electrons per bohr³."]}, "run_times": {"this_property": ["Our DFT code, r²SCAN+rVV10 single point with Bader charges (18 atoms, 75 k-points): 28 s on 16 vCPUs (Intel Xeon)."]}}